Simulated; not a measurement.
{"formula": "Na2HgO2", "space_group": "I4/mmm", "property": "point defect", "of": {"defect": "Hg vacancy"}, "method": {"name": "r²SCAN supercell at one k-point, searched from several starting structures in PBEsol, corrected for its size, and set against HSE06's band edges", "program": "VASP 6.6.1, with our DFT code for the band edges and the permittivity, and pydefect 0.10.1 for the correction"}, "notes": ["Charges from +2 to −2 were calculated, in a supercell of 60 atoms whose images lie 9.8 Å apart. There, at one mean-value k-point, away from Γ, VASP relaxed 27 defect structures with PBEsol, and then, with r²SCAN, the best at each charge that the defect held. A relaxation stops, often at its first step in the second functional, once it is predicted to gain under 4 meV more in the first or 8 meV in the second, and that gain is counted. One that runs out of steps may have up to 50 meV left. The size correction (after Kumagai and Oba) uses a static permittivity of 5.8 to 7.3 by axis.", "The band edges are HSE06's, by our DFT code, 3.0 eV apart. Aligned by the mean electrostatic potential, HSE06's valence-band top lies 0.75 eV below r²SCAN's, and its conduction-band bottom 0.11 eV above r²SCAN's, whose gap is 2.09 eV with the supercell's settings. These values leave out spin–orbit coupling, which narrows the ground state's gap by 0.09 eV. Unless it is said below, a deep level stays put while those edges move, so its depth changes by that edge's shift.", "At a charge of 0 or above, the vacancy's holes can bond the anions around it in many ways. So further starting structures brought those anions together, or moved one towards the empty site. The most promising new structures, if any, were also relaxed in r²SCAN, and count where it finds them clearly lower. A still lower one isn't ruled out.", "Only the nearest neighbours are listed, so longer bonds may be left out.", "The remaining notes are on the crystal's structure and ground state.", "The gap in r²SCAN is typically 20 to 30% too narrow, by our tests."], "caution": "Some of these results are doubtful; see the notes after them.", "values": {"stable_charges": null, "transition_levels": null, "formation_energy_with_fermi_level_at_valence_band_top_eV": null, "formation_energy_with_fermi_level_in_mid_gap_eV": null}, "structure": {"cell": {"a": 3.388, "c": 13.296}, "sites": [["Na", "4e", 0, 0, 0.3229], ["Hg", "2a", 0, 0, 0], ["O", "4e", 0, 0, 0.1487]], "relaxed_in": "r²SCAN", "starting_structure": "a measured one from the Crystallography Open Database"}, "ground_state": {"method": "r²SCAN", "program": "our DFT code", "energy_above_hull_meV_per_atom": 0, "magnetic_order": "none"}, "notes_on_the_results": {"notes": ["The defect's levels aren't settled, since at a charge of +2 a run didn't finish or didn't settle.", "The study goes on without counting those runs of the defect, so none of the numbers below is settled. That leaves no calculated state at a charge of +2, though one there may be stable. It may lie far lower, so any formation energy below may be far too high, and any charge beyond those that were calculated is a guess. As the Fermi level rises through the gap, the defect's charge goes from +1 to 0, then −1. (+1/0) lies 1.74 eV above the valence-band top and 1.22 eV below the conduction-band bottom. (0/−1) lies 2.75 eV above the valence-band top and 0.21 eV below the conduction-band bottom.", "At a charge of −1, with one unpaired electron and 93% of the atoms' spin on two O, its 2 nearest O (at first 1.98 Å away) move about 0.15 Å outwards. At a charge of 0, one O atom nearby moves 2.7 Å, into the empty site, and then has 1 O at 1.49 Å. At a charge of +1, with one unpaired electron and 97% of the atoms' spin on two O, one O atom nearby moves 2.7 Å, into the empty site, and then has 1 O at 1.34 Å.", "Formation energy, not settled: 1.18 eV with the Fermi level in mid-gap (−0.30 eV at the valence-band top and 1.24 eV at the conduction-band bottom), under the conditions of growth that favour the defect most, with a chemical potential, counted from the element at 0 K, of −0.87 eV for Hg, in equilibrium with O₂ gas at 1000 K and 1 bar and solid Na₂O from the Materials Project. Under the conditions that favour it least, it costs 0.87 eV more. Where the energy is below zero, the defect would form until it had moved the Fermi level.", "At a charge of 0 the defect can capture a hole from the valence-band top, which frees 1.74 eV. Its luminescence isn't settled, since its levels aren't, so these numbers are only for information. The atoms then move, by 2.3 amu^½ Å in mass-weighted distance, and give 0.85 eV to phonons, so the emission peaks at 0.88 eV. Of that relaxation, 0.23 eV is the correction for the cell's size, mostly for the ions' polarisation beyond it. The motion and its forces are only those within the cell. By the forces that set off that motion, the phonons' mean energy is 74 meV, and so the Huang–Rhys factor is 12. That makes the band 0.59 eV wide at half its height in the cold, and 0.63 eV at 300 K. The two states' parabolas cross 0.23 eV up, which is the classical barrier to capture without light. Any error in HSE06's gap passes into these energies.", "The remaining notes are on the crystal's structure and ground state.", "Learned potentials relaxed some other structures of this formula and put them higher, and DFT didn't calculate them, so one may still be lower."], "on_the_method": {"known_error": "This sort of defect wasn't checked systematically, but donors' levels deeper than 0.1 eV were 0.4 eV from measured ones on average, and anion vacancies' 0.6 eV; formation energies were 0.5 eV off for Schottky and Frenkel pairs, nearly all in halides, and a like calculation of neutral oxygen vacancies was 0.8 eV off."}}, "run_times": {"this_property": ["Our DFT code, r²SCAN single point (5 atoms, 147 k-points): 3 s on 4 vCPUs (AMD EPYC).", "Our DFT code, HSE06 single point with band energies, 2 runs (5 atoms, 147 k-points): 14 s (bands at 1 k-point) and 19 s (bands at 2 k-points) on 16 vCPUs (AMD EPYC).", "Our DFT code, r²SCAN single point with band energies (5 atoms, 243 k-points, bands at 4 k-points): 5 s on 4 vCPUs (AMD EPYC).", "Our DFT code, r²SCAN DFPT Γ-point phonons, permittivity and Born charges with their ground state (5 atoms, 243 k-points, further k-points of its own for the field's response): 24 s on 4 vCPUs (AMD EPYC).", "pydefect, finite-size charge corrections, 24 runs: 2 to 3 s each on 4 vCPUs, summing to 55 s.", "Its runs, timed or not, include those on the perfect crystal, and any on an element, but not those behind its hull of competing phases."]}}